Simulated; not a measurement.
{"formula": "Ti2NbSe4", "space_group": "C2/m", "property": "band gap", "method": {"name": "HSE06, without phonons or spin–orbit coupling", "program": "dft", "known_error": "In our tests HSE06 left no gap in two magnets that are measured to have one of about 1 eV or more."}, "notes": ["The calculation keeps the crystal's symmetry, so it could miss a gap that needs orbitals or charges to order, or atoms to pair.", "Spin–orbit coupling, which is left out, can open a gap in a partly filled 4d or 5d shell.", "The remaining notes are on the crystal's structure and ground state.", "Without a U, r²SCAN can turn an insulating sulfide or selenide with moments into a metal, as r²SCAN did GaV₄S₈ in our tests, though most such metals had no gap in HSE06 either.", "r²SCAN can give a metal moments that are too large, or that the real one lacks, and can choose the wrong order."], "caution": "Some of these results are doubtful; see the notes after them.", "values": {"band_gap_eV": 0.0}, "structure": {"cell": {"a": 13.893, "b": 3.538, "c": 6.469, "beta": 116.66}, "sites": [["Ti", "4i", 0.2529, 0, 0.2925], ["Nb", "2a", 0, 0, 0], ["Se", "4i", 0.1161, 0, 0.4525], ["Se", "4i", 0.3621, 0, 0.0303]], "relaxed_in": "r²SCAN", "starting_structure": "a calculated one from the Alexandria database"}, "ground_state": {"method": "r²SCAN", "program": "dft", "energy_above_hull_meV_per_atom": 69, "band_gap_eV": 0.0, "magnetic_order": "antiferromagnetic"}, "notes_on_the_results": {"notes": ["HSE06's state is the lower of two that were found with the d or f orbitals filled differently, by 3 meV per atom.", "The remaining notes are on the crystal's structure and ground state.", "In its magnetic order, a distortion strains the crystal by up to 0.2% and shifts atoms by up to 0.03 Å, which is averaged out in the structure that is given."]}, "run_times": {"this_property": ["HSE06 single point with band energies, 2 runs (14 atoms, 4×4×4 k-mesh, bands at 8 k-points, spin-polarised): 2.3 to 3.0 min each on 32 vCPUs (AMD EPYC).", "PBEsol+U single point, 2 runs (14 atoms, 8 k-points, spin-polarised): 11 to 18 s each on 4 vCPUs (AMD EPYC).", "PBEsol+U search for the lowest filling of the orbitals (14 atoms, 8 k-points, spin-polarised, light settings): 3.5 min on 4 vCPUs (AMD EPYC).", "Together these used 3.1 vCPU-hours."]}}